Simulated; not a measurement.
{"formula": "Bi3RuO7", "space_group": "C222_1", "property": "shifts of the vibrations at Γ with pressure", "method": {"name": "harmonic modes at Γ, from force constants by displacements in r²SCAN, in cells with 1% less and more volume, with the shape and atoms relaxed, in the same magnetic order", "program": "The DFT code, with our own scripts for the modes and their slopes", "known_error": "We haven't tested a magnet's slopes against measurement, but in 14 insulators without moments, half of 62 measured slopes, all under 10 cm⁻¹ per GPa, were met within 0.4."}, "notes": ["A Grüneisen parameter is −d ln ν/d ln V, and a slope is that times the frequency over the bulk modulus, both at zero pressure and 0 K.", "A line whose frequency is imaginary or zero is given no shift.", "Under 50 cm⁻¹ neither a Grüneisen parameter nor a slope counts as a value, since a small error in the forces can change them much.", "In our tests, two codes' Grüneisen parameters differed by up to 0.15 for lines above 170 cm⁻¹, and mostly by up to 0.4 for those from 90 to 150, and none under 90 was compared. For a line near 90 cm⁻¹ that pressure softens fast, they were −5.9 and −4.4.", "Polar modes are taken at their transverse frequencies.", "A negative frequency is an imaginary one.", "Wavevectors q are in the reciprocal axes of the conventional cell. After ≡ comes the shortest equivalent one.", "The vibrations are calculated without spin–orbit coupling, which can shift them with such heavy atoms.", "The remaining notes are on the crystal's structure and ground state.", "The magnetic orders were compared without spin–orbit coupling, which is strong on Ru, and can change which is lowest.", "r²SCAN can choose the wrong magnetic order, or give one to a crystal that really has none."], "caution": "Some of these results are doubtful; see the notes after them.", "structure": {"cell": {"a": 7.784, "b": 10.733, "c": 7.5}, "sites": [["Bi", "4a", 0.0438, 0, 0], ["Bi", "8c", 0.2354, 0.2629, 0.7585], ["Ru", "4a", 0.5012, 0, 0], ["O", "4b", 0, 0.1358, 0.25], ["O", "4b", 0, 0.5527, 0.25], ["O", "4b", 0, 0.862, 0.25], ["O", "8c", 0.1684, 0.3715, 0.0389], ["O", "8c", 0.1983, 0.3816, 0.4671]], "relaxed_in": "r²SCAN", "starting_structure": "a calculated one from the Alexandria database"}, "values": {"highest_mode_slope_cm-1_per_GPa": null, "highest_mode_gruneisen_parameter": null, "least_gruneisen_parameter_of_modes_from_50_cm-1": null, "modes": [{"frequency_cm-1": -121, "symmetry": "B1", "allowed_in": "Raman and infrared", "gruneisen_parameter": null, "slope_cm-1_per_GPa": null, "kinetic_energy_and_motion": "O 86%"}, {"frequency_cm-1": -61, "symmetry": "B1", "allowed_in": "Raman and infrared", "gruneisen_parameter": null, "slope_cm-1_per_GPa": null, "kinetic_energy_and_motion": "Bi 51%, O 49%"}, {"frequency_cm-1": 33, "symmetry": "B2", "allowed_in": "Raman and infrared", "gruneisen_parameter": null, "slope_cm-1_per_GPa": null, "kinetic_energy_and_motion": "O 76%, Ru 15%"}, {"frequency_cm-1": 55, "symmetry": "B1", "allowed_in": "Raman and infrared", "gruneisen_parameter": null, "slope_cm-1_per_GPa": null, "kinetic_energy_and_motion": "Bi 91%"}, {"frequency_cm-1": 57, "symmetry": "A", "allowed_in": "Raman", "gruneisen_parameter": null, "slope_cm-1_per_GPa": null, "kinetic_energy_and_motion": "Bi 98%"}, {"frequency_cm-1": 59, "symmetry": "B3", "allowed_in": "Raman and infrared", "gruneisen_parameter": null, "slope_cm-1_per_GPa": null, "kinetic_energy_and_motion": "Bi 96%"}, {"frequency_cm-1": 69, "symmetry": "B1", "allowed_in": "Raman and infrared", "gruneisen_parameter": null, "slope_cm-1_per_GPa": null, "kinetic_energy_and_motion": "Bi 67%, O 25%"}, {"frequency_cm-1": 69, "symmetry": "B2", "allowed_in": "Raman and infrared", "gruneisen_parameter": null, "slope_cm-1_per_GPa": null, "kinetic_energy_and_motion": "Bi 90%"}, {"frequency_cm-1": 79, "symmetry": "A", "allowed_in": "Raman", "gruneisen_parameter": null, "slope_cm-1_per_GPa": null, "kinetic_energy_and_motion": "Bi 94%"}, {"frequency_cm-1": 86, "symmetry": "A", "allowed_in": "Raman", "gruneisen_parameter": null, "slope_cm-1_per_GPa": null, "kinetic_energy_and_motion": "Bi 98%"}, {"frequency_cm-1": 90, "symmetry": "B1", "allowed_in": "Raman and infrared", "gruneisen_parameter": null, "slope_cm-1_per_GPa": null, "kinetic_energy_and_motion": "Bi 79%"}, {"frequency_cm-1": 92, "symmetry": "B1", "allowed_in": "Raman and infrared", "gruneisen_parameter": null, "slope_cm-1_per_GPa": null, "kinetic_energy_and_motion": "Bi 65%, Ru 20%, O 15%"}, {"frequency_cm-1": 93, "symmetry": "B3", "allowed_in": "Raman and infrared", "gruneisen_parameter": null, "slope_cm-1_per_GPa": null, "kinetic_energy_and_motion": "Bi 92%"}, {"frequency_cm-1": 113, "symmetry": "B1", "allowed_in": "Raman and infrared", "gruneisen_parameter": null, "slope_cm-1_per_GPa": null, "kinetic_energy_and_motion": "Bi 49%, O 34%, Ru 17%"}, {"frequency_cm-1": 123, "symmetry": "B3", "allowed_in": "Raman and infrared", "gruneisen_parameter": null, "slope_cm-1_per_GPa": null, "kinetic_energy_and_motion": "Bi 53%, O 30%, Ru 17%"}, {"frequency_cm-1": 125, "symmetry": "B2", "allowed_in": "Raman and infrared", "gruneisen_parameter": null, "slope_cm-1_per_GPa": null, "kinetic_energy_and_motion": "Bi 88%"}, {"frequency_cm-1": 138, "symmetry": "B2", "allowed_in": "Raman and infrared", "gruneisen_parameter": null, "slope_cm-1_per_GPa": null, "kinetic_energy_and_motion": "O 60%, Bi 40%"}, {"frequency_cm-1": 140, "symmetry": "B2", "allowed_in": "Raman and infrared", "gruneisen_parameter": null, "slope_cm-1_per_GPa": null, "kinetic_energy_and_motion": "Bi 66%, O 34%"}, {"frequency_cm-1": 142, "symmetry": "A", "allowed_in": "Raman", "gruneisen_parameter": null, "slope_cm-1_per_GPa": null, "kinetic_energy_and_motion": "Bi 92%"}, {"frequency_cm-1": 157, "symmetry": "B3", "allowed_in": "Raman and infrared", "gruneisen_parameter": null, "slope_cm-1_per_GPa": null, "kinetic_energy_and_motion": "Bi 63%, O 22%"}, {"frequency_cm-1": 159, "symmetry": "B2", "allowed_in": "Raman and infrared", "gruneisen_parameter": null, "slope_cm-1_per_GPa": null, "kinetic_energy_and_motion": "O 53%, Bi 42%"}, {"frequency_cm-1": 169, "symmetry": "A", "allowed_in": "Raman", "gruneisen_parameter": null, "slope_cm-1_per_GPa": null, "kinetic_energy_and_motion": "O 53%, Ru 40%"}, {"frequency_cm-1": 179, "symmetry": "B1", "allowed_in": "Raman and infrared", "gruneisen_parameter": null, "slope_cm-1_per_GPa": null, "kinetic_energy_and_motion": "O 69%, Ru 26%"}, {"frequency_cm-1": 187, "symmetry": "B2", "allowed_in": "Raman and infrared", "gruneisen_parameter": null, "slope_cm-1_per_GPa": null, "kinetic_energy_and_motion": "Bi 79%, O 21%"}, {"frequency_cm-1": 194, "symmetry": "B1", "allowed_in": "Raman and infrared", "gruneisen_parameter": null, "slope_cm-1_per_GPa": null, "kinetic_energy_and_motion": "O 71%, Ru 29%"}, {"frequency_cm-1": 199, "symmetry": "B3", "allowed_in": "Raman and infrared", "gruneisen_parameter": null, "slope_cm-1_per_GPa": null, "kinetic_energy_and_motion": "O 90%"}, {"frequency_cm-1": 226, "symmetry": "A", "allowed_in": "Raman", "gruneisen_parameter": null, "slope_cm-1_per_GPa": null, "kinetic_energy_and_motion": "O 96%"}, {"frequency_cm-1": 228, "symmetry": "B1", "allowed_in": "Raman and infrared", "gruneisen_parameter": null, "slope_cm-1_per_GPa": null, "kinetic_energy_and_motion": "O 90%"}, {"frequency_cm-1": 242, "symmetry": "B3", "allowed_in": "Raman and infrared", "gruneisen_parameter": null, "slope_cm-1_per_GPa": null, "kinetic_energy_and_motion": "O 96%"}, {"frequency_cm-1": 245, "symmetry": "B1", "allowed_in": "Raman and infrared", "gruneisen_parameter": null, "slope_cm-1_per_GPa": null, "kinetic_energy_and_motion": "O 94%"}, {"frequency_cm-1": 252, "symmetry": "A", "allowed_in": "Raman", "gruneisen_parameter": null, "slope_cm-1_per_GPa": null, "kinetic_energy_and_motion": "O 96%"}, {"frequency_cm-1": 262, "symmetry": "B2", "allowed_in": "Raman and infrared", "gruneisen_parameter": null, "slope_cm-1_per_GPa": null, "kinetic_energy_and_motion": "Ru 79%, O 21%"}, {"frequency_cm-1": 269, "symmetry": "A", "allowed_in": "Raman", "gruneisen_parameter": null, "slope_cm-1_per_GPa": null, "kinetic_energy_and_motion": "O 97%"}, {"frequency_cm-1": 274, "symmetry": "B2", "allowed_in": "Raman and infrared", "gruneisen_parameter": null, "slope_cm-1_per_GPa": null, "kinetic_energy_and_motion": "O 94%"}, {"frequency_cm-1": 282, "symmetry": "B3", "allowed_in": "Raman and infrared", "gruneisen_parameter": null, "slope_cm-1_per_GPa": null, "kinetic_energy_and_motion": "O 96%"}, {"frequency_cm-1": 310, "symmetry": "B2", "allowed_in": "Raman and infrared", "gruneisen_parameter": null, "slope_cm-1_per_GPa": null, "kinetic_energy_and_motion": "O 74%, Ru 24%"}, {"frequency_cm-1": 312, "symmetry": "A", "allowed_in": "Raman", "gruneisen_parameter": null, "slope_cm-1_per_GPa": null, "kinetic_energy_and_motion": "O 68%, Ru 30%"}, {"frequency_cm-1": 316, "symmetry": "B1", "allowed_in": "Raman and infrared", "gruneisen_parameter": null, "slope_cm-1_per_GPa": null, "kinetic_energy_and_motion": "O 65%, Ru 34%"}, {"frequency_cm-1": 319, "symmetry": "B3", "allowed_in": "Raman and infrared", "gruneisen_parameter": null, "slope_cm-1_per_GPa": null, "kinetic_energy_and_motion": "O 92%"}, {"frequency_cm-1": 327, "symmetry": "B3", "allowed_in": "Raman and infrared", "gruneisen_parameter": null, "slope_cm-1_per_GPa": null, "kinetic_energy_and_motion": "O 92%"}, {"frequency_cm-1": 334, "symmetry": "B1", "allowed_in": "Raman and infrared", "gruneisen_parameter": null, "slope_cm-1_per_GPa": null, "kinetic_energy_and_motion": "O 89%"}, {"frequency_cm-1": 334, "symmetry": "B2", "allowed_in": "Raman and infrared", "gruneisen_parameter": null, "slope_cm-1_per_GPa": null, "kinetic_energy_and_motion": "O 91%"}, {"frequency_cm-1": 347, "symmetry": "A", "allowed_in": "Raman", "gruneisen_parameter": null, "slope_cm-1_per_GPa": null, "kinetic_energy_and_motion": "O 98%"}, {"frequency_cm-1": 352, "symmetry": "B2", "allowed_in": "Raman and infrared", "gruneisen_parameter": null, "slope_cm-1_per_GPa": null, "kinetic_energy_and_motion": "O 70%, Ru 26%"}, {"frequency_cm-1": 358, "symmetry": "B1", "allowed_in": "Raman and infrared", "gruneisen_parameter": null, "slope_cm-1_per_GPa": null, "kinetic_energy_and_motion": "O 99%"}, {"frequency_cm-1": 359, "symmetry": "B3", "allowed_in": "Raman and infrared", "gruneisen_parameter": null, "slope_cm-1_per_GPa": null, "kinetic_energy_and_motion": "O 100%"}, {"frequency_cm-1": 364, "symmetry": "A", "allowed_in": "Raman", "gruneisen_parameter": null, "slope_cm-1_per_GPa": null, "kinetic_energy_and_motion": "O 88%"}, {"frequency_cm-1": 366, "symmetry": "B3", "allowed_in": "Raman and infrared", "gruneisen_parameter": null, "slope_cm-1_per_GPa": null, "kinetic_energy_and_motion": "O 69%, Ru 29%"}, {"frequency_cm-1": 397, "symmetry": "B2", "allowed_in": "Raman and infrared", "gruneisen_parameter": null, "slope_cm-1_per_GPa": null, "kinetic_energy_and_motion": "O 94%"}, {"frequency_cm-1": 420, "symmetry": "B3", "allowed_in": "Raman and infrared", "gruneisen_parameter": null, "slope_cm-1_per_GPa": null, "kinetic_energy_and_motion": "O 96%"}, {"frequency_cm-1": 431, "symmetry": "B1", "allowed_in": "Raman and infrared", "gruneisen_parameter": null, "slope_cm-1_per_GPa": null, "kinetic_energy_and_motion": "O 98%"}, {"frequency_cm-1": 448, "symmetry": "B3", "allowed_in": "Raman and infrared", "gruneisen_parameter": null, "slope_cm-1_per_GPa": null, "kinetic_energy_and_motion": "O 99%"}, {"frequency_cm-1": 468, "symmetry": "B1", "allowed_in": "Raman and infrared", "gruneisen_parameter": null, "slope_cm-1_per_GPa": null, "kinetic_energy_and_motion": "O 86%; stretches Ru–O"}, {"frequency_cm-1": 471, "symmetry": "A", "allowed_in": "Raman", "gruneisen_parameter": null, "slope_cm-1_per_GPa": null, "kinetic_energy_and_motion": "O 98%"}, {"frequency_cm-1": 499, "symmetry": "B2", "allowed_in": "Raman and infrared", "gruneisen_parameter": null, "slope_cm-1_per_GPa": null, "kinetic_energy_and_motion": "O 88%"}, {"frequency_cm-1": 499, "symmetry": "A", "allowed_in": "Raman", "gruneisen_parameter": null, "slope_cm-1_per_GPa": null, "kinetic_energy_and_motion": "O 94%; stretches Ru–O"}, {"frequency_cm-1": 501, "symmetry": "B3", "allowed_in": "Raman and infrared", "gruneisen_parameter": null, "slope_cm-1_per_GPa": null, "kinetic_energy_and_motion": "O 100%"}, {"frequency_cm-1": 522, "symmetry": "B2", "allowed_in": "Raman and infrared", "gruneisen_parameter": null, "slope_cm-1_per_GPa": null, "kinetic_energy_and_motion": "O 96%; stretches Ru–O"}, {"frequency_cm-1": 527, "symmetry": "B1", "allowed_in": "Raman and infrared", "gruneisen_parameter": null, "slope_cm-1_per_GPa": null, "kinetic_energy_and_motion": "O 99%; stretches Ru–O"}, {"frequency_cm-1": 568, "symmetry": "B3", "allowed_in": "Raman and infrared", "gruneisen_parameter": null, "slope_cm-1_per_GPa": null, "kinetic_energy_and_motion": "O 99%; stretches Ru–O"}, {"frequency_cm-1": 580, "symmetry": "B1", "allowed_in": "Raman and infrared", "gruneisen_parameter": null, "slope_cm-1_per_GPa": null, "kinetic_energy_and_motion": "O 97%; stretches Ru–O"}, {"frequency_cm-1": 636, "symmetry": "A", "allowed_in": "Raman", "gruneisen_parameter": null, "slope_cm-1_per_GPa": null, "kinetic_energy_and_motion": "O 99%; stretches Ru–O"}, {"frequency_cm-1": 712, "symmetry": "B3", "allowed_in": "Raman and infrared", "gruneisen_parameter": null, "slope_cm-1_per_GPa": null, "kinetic_energy_and_motion": "O 100%; stretches Ru–O"}], "bulk_modulus_GPa": 125, "percent_change_of_axes_for_1_percent_of_volume": {"a": 0.45, "b": 0.35, "c": 0.2}}, "ground_state": {"method": "r²SCAN", "program": "dft", "energy_above_hull_meV_per_atom": 14, "magnetic_order": "antiferromagnetic"}, "notes_on_the_results": {"notes": ["Those differ slightly, which adds to the error of any difference between the runs, and can by itself fail a check.", "An imaginary frequency means that in r²SCAN the crystal would distort along that vibration. Moving the atoms along the vibration at 121i cm⁻¹ would lower the space group to P2_1.", "No shift counts as a value, since the structure is unstable as calculated.", "Its harmonic spectrum, by frozen waves, has a mode of 145i cm⁻¹ at the zone-boundary point q = (1, 0, 0) ≡ (0, 1, 0), so the crystal may distort at 0 K, and all of this is for the undistorted structure.", "The remaining notes are on the crystal's structure and ground state.", "The ground state's band edges weren't searched for again with spin–orbit coupling, so its gap with that may be too wide.", "Without a U, the gap in r²SCAN of a compound with moments on an open d shell can be several times too narrow."]}, "run_times": {"this_property": ["r²SCAN relaxation in a fixed cell, 6 runs (44 atoms, 72 k-points, spin-polarised): from 63 s (1 step) to 3.3 min (6 steps) on 16 vCPUs (AMD EPYC), summing to 13 min.", "r²SCAN finite-difference Γ-point phonons with their ground state, 2 runs (44 atoms, 72 k-points, spin-polarised): 44 to 60 min each on 16 vCPUs (AMD EPYC).", "r²SCAN finite-difference Γ-point phonons with their ground state (44 atoms, 72 k-points, spin-polarised): 2.6 h on 16 vCPUs (AMD EPYC).", "Together these used 72 vCPU-hours."]}}